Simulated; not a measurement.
{"formula": "Sc6Cu7Zn16", "space_group": "Fm-3m", "property": "electric field gradients and quadrupole couplings", "method": {"name": "r²SCAN", "program": "dft", "known_error": "In our tests on 74 crystals, 83 quadrupole couplings of various elements lay typically 10% from the measured ones, and within 25% four times in five, though small ones can be far off."}, "notes": ["The gradients are for atoms at rest. Vzz is the tensor's principal value of largest size. A coupling is the size of eQVzz/h, for the isotope's tabulated quadrupole moment Q (Stone, IAEA, INDC(NDS)-0833, 2021). A site's number counts its element's sites in the structure's order."], "caution": "Some of these results are doubtful; see the notes after them.", "values": {"sites": {"Sc": {"Vzz_1e21_V_per_m2": 3.11, "asymmetry": 0.0, "isotope": "45Sc", "quadrupole_coupling_size_MHz": 16.6, "highest_NQR_line_MHz": 3.55}, "Cu1": {"Vzz_1e21_V_per_m2": 0.0}, "Cu2": {"Vzz_1e21_V_per_m2": -0.99, "asymmetry": 0.95, "Vzz_axis": "along ⟨100⟩", "isotope": "63Cu", "quadrupole_coupling_size_MHz": 5.29, "highest_NQR_line_MHz": 3.01}, "Zn1": {"Vzz_1e21_V_per_m2": -0.81, "asymmetry": 0.0, "isotope": "67Zn", "quadrupole_coupling_size_MHz": 2.39, "highest_NQR_line_MHz": 0.717}, "Zn2": {"Vzz_1e21_V_per_m2": 1.36, "asymmetry": 0.0, "isotope": "67Zn", "quadrupole_coupling_size_MHz": 4.02, "highest_NQR_line_MHz": 1.21}}}, "structure": {"cell": {"a": 12.021}, "sites": [["Sc", "24e", 0.2967, 0, 0], ["Cu", "4a", 0, 0, 0], ["Cu", "24d", 0, 0.25, 0.25], ["Zn", "32f", 0.12, 0.12, 0.12], ["Zn", "32f", 0.3311, 0.3311, 0.3311]], "relaxed_in": "r²SCAN", "starting_structure": "a guess, made by putting other elements into another crystal's structure, and relaxing or resizing it with learned potentials"}, "ground_state": {"method": "r²SCAN", "program": "dft", "energy_above_hull_meV_per_atom": 0, "magnetic_order": "none"}, "notes_on_the_results": {"notes": ["At Cu2, a coarser mesh of k-points changes the gradient by 7%.", "By Löwdin's projections, Cu2's d orbitals hold 9.78 electrons, and dxy + dx²−y² − (dxz + dyz)/2 − dz² is −0.01, with z along the axis of Vzz. These counts move charge from anions to cations, so they compare only between sites with like neighbours, and to about 0.03 electron. A positive imbalance makes Vzz more positive, but uneven p orbitals, which aren't counted, often outweigh it.", "At Sc, Zn1 and Zn2, a coarser mesh of k-points may change the gradient by up to a quarter, or by 0.04 × 10²¹ V/m² where it is small.", "Where the asymmetry is near 1, Vzz's sign and axis say little."]}, "run_times": {"this_property": ["r²SCAN single point with electric field gradients (29 atoms, 6×6×6 k-mesh): 27 s on 16 vCPUs (Intel Xeon).", "r²SCAN single point with electric field gradients (29 atoms, 5×5×5 k-mesh): 52 s on 4 vCPUs (Intel Xeon).", "r²SCAN single point (29 atoms, 6×6×6 k-mesh): 42 s on 16 vCPUs (Intel Xeon).", "Together these used 22 vCPU-minutes."]}}